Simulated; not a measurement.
{"formula": "Ti3CrAl2", "space_group": "Cmmm", "property": "orbital make-up of the electronic states", "method": {"name": "r²SCAN, with Löwdin's projections of the states", "program": "our DFT code", "known_error": "In our tests on 61 crystals, our DFT code and VASP agreed within 0.05 eV on a centre and 1 point on a share nine times in ten, but another choice of orbitals often changes a share by 10 to 60% of itself, and typically moves a centre by 0.1 eV, or by 0.3 for an early metal's d and 0.7 for a metal's p."}, "notes": ["Our DFT code projects the states on free atoms' orbitals, made orthogonal by Löwdin's method, and our own script averages over energy, so counts and shares are approximate.", "A shell's centre is the mean energy of the middle 80% of its filled states, over all its element's atoms, and its marks are the means around their 10% and 90% points. Its count includes its share of the bonds, so a formally empty shell has one too.", "Energies are from the Fermi level, and states are counted down to −17 eV. A shell may have gaps between its marks, so its centre is a mean and needn't be a level. Weight in a distant band can pull a mark far out, and the centre too.", "Densities of states are of both spins, and are converged to about 5%, except beside narrow peaks and in dips. Those at the Fermi level are averaged over about 0.1 eV, so beside a steep edge they take in its tail.", "The rest of the states lies in shells that aren't named, such as most elements' outer s, or in no orbital, as between the atoms. Most metals' empty p shells aren't projected on, so their neighbours' counts and shares take in part of that weight.", "The remaining notes are on the crystal's structure and ground state.", "r²SCAN puts the magnetic metals Cr, Fe and Co too low in energy beside many of their compounds, so one that has been made can seem unstable, most of all where that element is among its competing phases."], "structure": {"cell": {"a": 4.425, "b": 13.249, "c": 6.229}, "sites": [["Ti", "4k", 0, 0, 0.2414], ["Ti", "8n", 0, 0.3268, 0.2308], ["Cr", "4i", 0, 0.1615, 0], ["Al", "2b", 0.5, 0, 0], ["Al", "2c", 0.5, 0, 0.5], ["Al", "4j", 0, 0.1634, 0.5]], "relaxed_in": "r²SCAN", "starting_structure": "a calculated one from the Alexandria database"}, "values": {"filled_shells": {"Ti 3d": {"electrons_per_atom": 2.9, "centre_eV": -1.75, "lower_mark_eV": -3.9, "upper_mark_eV": -0.5}, "Cr 3d": {"electrons_per_atom": 5.3, "centre_eV": -1.36, "lower_mark_eV": -2.8, "upper_mark_eV": -0.7}, "Al 3p": {"electrons_per_atom": 2.5, "centre_eV": -2.97, "lower_mark_eV": -6.1, "upper_mark_eV": -1.1}}, "states_at_the_fermi_level_per_eV_per_atom": 0.28, "mean_states_per_eV_per_atom_in_ranges_from_the_fermi_level": {"−1.5 to 0 eV": 1.0, "−0.3 to 0 eV": 0.36, "0 to 0.3 eV": 0.62, "0 to 1.5 eV": 1.07}, "shares_at_the_fermi_level_percent": {"Ti 3d": 81, "Cr 3d": 7, "Al 3p": 5, "the rest": 6}, "states_at_the_fermi_level_per_eV_per_atom_of_its_element": {"Ti 3d": 0.46, "Cr 3d": 0.13, "Al 3p": 0.042}}, "ground_state": {"method": "r²SCAN", "program": "our DFT code", "energy_above_hull_meV_per_atom": 45, "magnetic_order": "none"}, "notes_on_the_results": {"notes": ["Within 1.5 eV of the Fermi level the density of states, per eV and atom and averaged over about 0.1 eV, is highest (1.84) at −1.00 eV. It stays above half of that from −1.68 to −0.63 eV, which reaches beyond those 1.5 eV. Within 1.5 eV of the Fermi level it is lowest (0.26) at −0.05 eV."]}, "run_times": {"this_property": ["Our DFT code, r²SCAN single point with density of states (12 atoms, 486 k-points, 2,816-point k-mesh for the density of states): 35 s on 16 vCPUs (AMD EPYC)."]}}